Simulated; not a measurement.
{"step": "SiH2OC(CH3)(CHC(CH3)(O))* → acac* + SiH2*", "abbreviations": {"acac": "acetylacetonate, C5H7O2"}, "face": "Ru(0001)", "about": "Part of a network of reactions for the thermal atomic layer deposition of Ru on itself. The slab was cut from the crystal at rev-vdW-DF2's lattice (a = 2.711, c = 4.276 Å), and is 6.4 Å thick, with its lowest 50% of atoms held. In rev-vdW-DF2's tests of this slab with Cl, CO and an adatom, a finer k-mesh than the energies' moved an energy of adsorption by up to 0.01 eV (0.5%), a wider cell (where the site was the same) by 0.01 eV (0.6%), and more held layers by 0.07 eV (3.3%), where the percentages are of those energies' mean size.", "method": "Plane-wave PAW DFT in our DFT code. rev-vdW-DF2 made the structures and vibrations, from starts that learned potentials proposed, and r²SCAN+rVV10, optB88-vdW and RPBE are single points on those structures. optB88-vdW is close kin to rev-vdW-DF2, so their agreement shows little, and RPBE has no dispersion, so it binds large fragments too weakly. A star marks what is adsorbed. Each fragment is alone in its cell on a clean face, where a film that grows is crowded and rough. Energies are electronic, with no zero-point energy unless they say so. The slab is Ru64, with its lowest 32 atoms held, in a cell of 1.02 nm² by 25 Å, with a dipole correction. Its k-mesh is 2×2 shifted for structures and 3×3 shifted for energies, which are extrapolated from a Gaussian smearing of 0.2 eV. Each energy had a search for lower electronic states. rev-vdW-DF2's also tested for a magnet, and the other methods have spin only where it found one. Wavenumbers are with the slab held still, so by the reduced mass the stretch of a bond to one of its atoms is too low, by up to about half where that atom is much the lighter. Reactants and products are each at their lowest found, and apart, from runs that aren't among those timed here. Atoms count as bonded within 1.22 times the sum of their covalent radii plus 0.1 Å, and hollows of different stacking aren't told apart.", "search": "The learned potential PET-MAD began 18 scans and 40 guesses with the bonds half made, and refined the lowest, which it also tried at 24 other places. Another learned potential climbed from 32 copies of the lowest tops. DFT tried 4 of the lowest paths, and a lower one may exist. Moves between sites and conformers are taken to be faster than the step. One calculator jumped between all these structures, which is the likely cause of any warning on its trajectory's energy.", "known_errors": ["Against 15 barriers of small molecules on Ru, Rh, Ir and NiAl, derived from measurements (three are those of functionals that match molecular beams, one of them RPBE), the mean absolute error was 0.41 eV (46% of the mean size) in rev-vdW-DF2, 0.50 (55%) in r²SCAN+rVV10, 0.35 (39%) in optB88-vdW and 0.16 (18%) in RPBE. On average rev-vdW-DF2 put the 7 from the gas 0.56 eV (77%) too low, the 5 splittings on the surface 0.29 eV (31%) too low and the 3 recombinations 0.28 eV (22%) too high. In rev-vdW-DF2, 29 differences between them of over 0.2 eV (0.87 on average) were 58% off, and 86% had the right sign. So rev-vdW-DF2 missed our pass mark (0.2 eV and 25%, with differences under 50% off and 85% right in sign). RPBE met it. Trends between faces are barely tested. No measured case had a halogen, a precursor or a large ligand, or was on Mo or a silicide.", "A random 162 steps were searched again on PET-MAD alone, about three times as hard and from another seed. In rev-vdW-DF2 its top was over 0.1 eV lower (about 14% of a typical barrier) in 24, and that much higher in 11. Only 10 of the lower ones were converged saddles that lead to the products, and those were at most 0.5 eV lower.", "As a test of the program alone, VASP made r²SCAN+rVV10 single points on the same structures for 1099 steps of smaller fragments without spin. Its barriers differed from our DFT code's by a mean 0.004 eV (0.6% of their mean size), and by at most 0.03."], "outcome": "The top is a saddle that was converged on DFT's forces, with a negative curvature along its mode. DFT relaxations from its two sides gave the structures before and after it. Those could stop at 0.05 eV/Å, so either may be a shelf and no true minimum.", "top_above_the_reactants_eV": {"rev-vdW-DF2": 0.58, "r²SCAN+rVV10": 0.56, "optB88-vdW": 0.59, "RPBE": 0.47, "range": "0.12 eV, 22% of their mean size (0.03 eV without RPBE)"}, "reaction_energy_eV": {"rev-vdW-DF2": -0.01, "r²SCAN+rVV10": -0.02, "optB88-vdW": 0.03, "RPBE": -0.1, "range": "0.13 eV, of values near zero (0.05 eV without RPBE)", "signs": "too near zero to tell"}, "rates": {"about": "By transition-state theory, at kT/h over the highest in free energy of the top and the two sides, with no tunnelling, diffusion or count of equivalent paths. Where two fragments meet, a constant is per site, and is to be multiplied by both coverages. The adsorbate's atoms vibrate harmonically on a rigid slab, with imaginary modes and those under 50 cm⁻¹ raised to that, which understates the entropy of what is loosely bound.", "°C": [200, 300, 400], "forward": {"rev-vdW-DF2_zero_point_change_to_the_top_eV": -0.06, "rev-vdW-DF2_prefactor_over_the_top_at_300_°C_per_s": "3.7e+13", "log10_rate_constant_per_s": {"rev-vdW-DF2": [8.0, 9.0, 9.8], "r²SCAN+rVV10": [8.1, 9.1, 9.9], "optB88-vdW": [7.8, 8.9, 9.6], "RPBE": [9.1, 10.0, 10.6], "range": [1.3, 1.1, 1.0], "range_without_RPBE": [0.3, 0.2, 0.3]}}, "backward": {"rev-vdW-DF2_zero_point_change_to_the_top_eV": -0.04, "rev-vdW-DF2_prefactor_over_the_top_at_300_°C_per_s": "2.3e+13", "log10_rate_constant_per_s": {"rev-vdW-DF2": [7.4, 8.5, 9.2], "r²SCAN+rVV10": [7.5, 8.5, 9.3], "optB88-vdW": [7.7, 8.7, 9.4], "RPBE": [7.7, 8.7, 9.4], "range": [0.3, 0.2, 0.2], "range_without_RPBE": [0.3, 0.2, 0.2]}}}, "in_rev-vdW-DF2": {"apart": {"SiH2OC(CH3)(CHC(CH3)(O))*": "O to 1 Ru (×2); C to 1 Ru (×2); Si to 3 Ru; H to 1 Ru", "acac*": "C to 1 Ru (×2); O to 2 Ru (×2); C to 2 Ru", "SiH2*": "Si to 3 Ru; H to 1 Ru"}, "along_the_path": {"before": {"eV_against_the_top_on_the_structures_mesh": -0.36, "parting_O14–Si15_Å": 1.77, "bonded": "C to 1 Ru (×3); O to 1 Ru (×2); Si to 3 Ru; H to 1 Ru"}, "top": {"eV_against_the_top_on_the_structures_mesh": 0.0, "parting_O14–Si15_Å": 2.42, "bonded": "H to 1 Ru (×2); O to 1 Ru (×2); C to 1 Ru; Si to 3 Ru"}, "after": {"eV_against_the_top_on_the_structures_mesh": -0.3, "parting_O14–Si15_Å": 3.3, "bonded": "C to 1 Ru (×2); H to 1 Ru (×2); O to 1 Ru (×2); Si to 3 Ru"}}, "at_the_top": {"bonds_to_the_slab_Å": {"H3–Ru(s)": [1.95], "O6–Ru(s)": [2.06], "C7–Ru(s)": [2.24], "O14–Ru(s)": [2.17], "Si15–Ru(s)": [2.29, 2.33, 2.91], "H17–Ru(s)": [1.69]}, "own_bonds_Å": {"C1–H3": 1.15, "C1–C5": 1.5, "C5–O6": 1.31, "C5–C7": 1.45, "C7–C9": 1.44, "C9–C10": 1.5, "C9–O14": 1.3, "Si15–H16": 1.5, "Si15–H17": 1.85}, "bader_charge_e": -0.31, "bader_charges_e": {"C1": -0.04, "C5": 0.66, "O6": -1.06, "C7": -0.13, "C9": 0.69, "C10": -0.01, "O14": -1.12, "Si15": 1.37}, "work_function_eV": {"clean": 5.3, "with_it": 4.16}, "d_band_centre_of_the_bonded_atoms_when_clean_eV": -1.46, "largest_move_of_a_slab_atom_Å": 0.13, "wavenumbers_cm-1": "150i 69 89 107 120 158 172 207 238 247 256 301 332 361 375 392 398 451 494 510 552 576 607 684 800 871 880 945 971 982 989 1132 1184 1267 1318 1334 1345 1376 1399 1411 1429 1490 1727 2103 2313 2896 2936 2945 3035 3046 3059", "structure_Å": "C1 0.00 0.00 2.62; H2 0.77 -0.72 2.91; H3 0.48 0.75 1.88; H4 -0.23 0.70 3.44; C5 -1.29 -0.64 2.18; O6 -2.33 0.15 2.07; C7 -1.40 -2.08 2.29; H8 -0.53 -2.58 2.72; C9 -2.64 -2.80 2.43; C10 -2.61 -4.12 3.14; H11 -3.29 -4.84 2.65; H12 -1.61 -4.55 3.21; H13 -3.00 -3.96 4.16; O14 -3.80 -2.27 2.18; Si15 -5.89 -3.47 1.85; H16 -6.08 -3.52 3.33; H17 -6.48 -1.72 1.73; Ru(s) 0.29 0.18 0.03; Ru(s) -2.48 0.19 0.02; Ru(s) -1.11 -2.22 0.07; Ru(s) -3.83 -2.19 0.01; Ru(s) -7.91 -4.54 0.05; Ru(s) -5.15 -4.59 0.00; Ru(s) -6.56 -2.10 0.09"}}, "run_times": ["a search for a fragment's poses with the learned potential PET-MAD (81 atoms): 753 s on 16 vCPUs (AMD EPYC).", "a search for a step's saddles with the learned potential PET-MAD (81 atoms): 1,310 s on 16 vCPUs (AMD EPYC).", "rev-vdW-DF2 search for a saddle and its ends in our DFT code, with the learned potential PET-MAD choosing the steps, 2 runs (81 atoms): 419 to 1,407 s each on 16 vCPUs (AMD EPYC).", "rev-vdW-DF2 relaxation of a slab in our DFT code (64 atoms): 29 s on 16 vCPUs (AMD EPYC).", "rev-vdW-DF2 single point on a slab in our DFT code, with a search for lower electronic states, 3 runs (64 to 81 atoms): 18 to 319 s each on 16 vCPUs (AMD EPYC).", "r²SCAN+rVV10 single point on a slab in our DFT code, with a search for lower electronic states, 2 runs (64 to 81 atoms): 115 to 233 s each on 16 vCPUs (AMD EPYC).", "optB88-vdW single point on a slab in our DFT code, with a search for lower electronic states, 2 runs (64 to 81 atoms): 35 to 90 s each on 16 vCPUs (AMD EPYC).", "RPBE single point on a slab in our DFT code, with a search for lower electronic states, 2 runs (64 to 81 atoms): 31 to 63 s each on 16 vCPUs (AMD EPYC).", "searches for saddles and their ends with a learned potential, and not DFT (81 atoms): 7 s on one shared H100.", "rev-vdW-DF2 force constants of an adsorbate by finite differences in our DFT code, 3 runs (81 atoms): 565 to 808 s each on 16 vCPUs (AMD EPYC)."]}